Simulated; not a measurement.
{"formula": "Sc2Zr4Ga3N3", "space_group": "C2/c", "property": "Bader charges", "method": {"name": "r²SCAN, with Bader's analysis of the density", "program": "our DFT code", "known_error": "In our tests on over 100 crystals, our DFT code's and VASP's mean charges of an element differed by 0.01 e in the median, and by about 0.3 e at most, in perchlorates, where our DFT code's match a calculation with all the electrons."}, "notes": ["A Bader charge is not an oxidation state: in a salt it's usually smaller, and in an alloy it also counts how the atoms share the space.", "Our own script averages the atoms' charges, and gives any maximum of the density on a bond between two like atoms of a non-metal or metalloid to those atoms.", "Electrons between the atoms, as in an electride, count as an atom's unless the density has a maximum there."], "values": {"mean_charges_e": {"Sc": 1.58, "Zr": 1.58, "Ga": -1.18, "N": -1.98}, "mean_basin_volumes_Å3": {"Sc": 10.5, "Zr": 14.3, "Ga": 25.0, "N": 13.0}}, "structure": {"cell": {"a": 9.791, "b": 5.654, "c": 14.272, "beta": 103.19}, "sites": [["Sc", "8f", 0.053, 0.0826, 0.9117], ["Zr", "8f", 0.1127, 0.4153, 0.0885], ["Zr", "8f", 0.2213, 0.4173, 0.4114], ["Ga", "4e", 0, 0.5787, 0.25], ["Ga", "8f", 0.1695, 0.0859, 0.2504], ["N", "4c", 0.25, 0.25, 0], ["N", "8f", 0.0828, 0.248, 0.5]], "relaxed_in": "r²SCAN", "starting_structure": "a calculated one from the Open Quantum Materials Database"}, "ground_state": {"method": "r²SCAN", "program": "our DFT code", "energy_above_hull_meV_per_atom": 125, "magnetic_order": "none"}, "run_times": {"this_property": ["Our DFT code, r²SCAN single point with Bader charges (24 atoms, 243 k-points): 56 s on 16 vCPUs (Intel Xeon)."]}}